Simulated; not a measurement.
{"formula": "ZnCoGe2O6", "space_group": "P-1", "property": "relaxed structure and formation energy", "method": {"name": "r²SCAN+U (U = 2.3 eV on Co)", "program": "dft", "known_error": "On oxides and halides with a U in our tests, it missed measured formation enthalpies by 0.03 eV per atom and volumes by 1% on average. Its competing phases and elements may have used any of our builds. Put on one zero, their energies agreed within 0.13 meV per atom in nine of ten, but about one magnetic run in fifty ended in another state."}, "notes": ["The hull is built from a list of measured and predicted phases of these elements, in the same method. Most of those were relaxed by a learned potential and then loosely by DFT, which in a few left the potential's cell as it was.", "The energies of the metals with a U, and of O₂, F₂ and Cl₂, each have a shift that is fitted to measured formation enthalpies.", "A label such as Ge1 counts that element's sites, in the structure's order.", "The formation energy is relative to hcp Zn, Co's fitted energy, diamond Ge and O₂'s fitted energy.", "Its gap is called direct or indirect in the zone of the magnetic cell, which is twice as large as the crystal's primitive cell and folds its bands.", "In our tests on oxides, the gap in r²SCAN with a U missed measured ones by 0.5 eV on average, and was about as often too wide as too narrow.", "r²SCAN+U can choose the wrong magnetic order, or give one to a crystal that really has none.", "With a U, an order of the d orbitals can distort a crystal far more than it really does."], "caution": "Some of these results are doubtful; see the notes after them.", "structure": {"cell": {"a": 5.188, "b": 6.65, "c": 6.651, "alpha": 85.64, "beta": 81.08, "gamma": 80.69}, "sites": [["Zn", "2i", 0.2494, 0.264, 0.233], ["Co", "2i", 0.251, 0.9089, 0.5937], ["Ge", "2i", 0.2192, 0.7914, 0.1063], ["Ge", "2i", 0.2798, 0.3939, 0.707], ["O", "2i", 0.0829, 0.2928, 0.9261], ["O", "2i", 0.1114, 0.6276, 0.6393], ["O", "2i", 0.1356, 0.9724, 0.2916], ["O", "2i", 0.3643, 0.2063, 0.5279], ["O", "2i", 0.3862, 0.8597, 0.8732], ["O", "2i", 0.4184, 0.573, 0.2082]], "relaxed_in": "r²SCAN+U (U = 2.3 eV on Co)", "before_relaxation": {"source": "a calculated one from the Materials Project", "space_group": "C2/c", "cell": {"a": 10.141, "b": 9.319, "c": 5.403, "beta": 108.06}, "sites": [["Zn", "4e", 0, 0.2436, 0.25], ["Co", "4e", 0, 0.9011, 0.25], ["Ge", "8f", 0.1997, 0.4106, 0.7547], ["O", "8f", 0.1159, 0.0848, 0.1357], ["O", "8f", 0.1185, 0.2519, 0.6112], ["O", "8f", 0.141, 0.4442, 0.0295]]}}, "values": {"formation_energy_eV_per_atom": -1.749, "energy_above_hull_meV_per_atom": 38, "band_gap_eV": 2.17, "gap_is_direct": false, "least_direct_gap_eV": 2.2, "density_g_per_cm3": 5.43, "volume_Å3_per_atom": 11.17, "magnetic_order": "antiferromagnetic", "kind_of_order_is_decided_in_this_method": true, "net_moment_μB_per_formula_unit": 0.0, "dimensions_of_bonding": 3, "is_polar": false, "nearest_neighbours_Å": {"Ge–O": 1.72, "Zn–O": 1.98, "Co–O": 2.07}, "neighbours": {"Zn": "6 O at 1.98 to 2.35 Å [ZnO₆ octahedron, uneven bonds, angles 83 to 99°]", "Co": "6 O at 2.07 to 2.18 Å [CoO₆ octahedron, angles 81 to 96°]", "Ge1 and Ge2": "4 O at 1.72 to 1.80 Å [GeO₄ tetrahedron, angles 106 to 119°]", "O1 and O6": "2 Ge at 1.79 to 1.80 Å (119° apart) and 1 Zn at 2.32 to 2.35 Å", "O2 and O5": "1 Ge at 1.72 Å, 1 Zn at 1.98 Å and 1 Co at 2.07 to 2.10 Å", "O3 and O4": "1 Ge at 1.75 Å, 2 Co at 2.08 to 2.18 Å and 1 Zn at 2.11 to 2.13 Å"}, "shortest_distances_of_other_pairs_Å": {"Zn–Co": 3.02, "Co–Co": 3.08, "Ge–Ge": 3.09, "Zn–Ge": 3.26, "Co–Ge": 3.38}, "lowest_mixture_of_other_formulas": [{"formula": "ZnCoGeO4", "space_group": "P4_122", "share_of_atoms": 0.7, "formation_energy_eV_per_atom": -1.733, "structure_is_from": "OQMD"}, {"formula": "GeO2", "space_group": "P4_2/mnm", "share_of_atoms": 0.3, "formation_energy_eV_per_atom": -1.917, "structure_is_from": "the Materials Project"}], "energy_above_that_mixture_meV_per_atom": 38}, "notes_on_the_results": {"notes": ["DFT reaches this structure both by itself and after a learned potential has taken the relaxation's first steps. No distortion of lower symmetry was looked for, except any that an order of spins or orbitals brings, so the crystal may be unstable against one.", "The crystal's structure is within 0.1 Å of space group C2/c.", "The crystal's relaxation began in space group C2/c with 20 atoms in the primitive cell, and didn't keep that symmetry.", "Through its 6 O, Zn shares edges with 3 Co, and corners with 8 Ge. Through its 6 O, Co shares edges with 3 Zn and 2 Co, and corners with 6 Ge. Through its 4 O, each Ge shares corners with 4 Zn, 3 Co and 2 Ge (Ge–O–Ge 119°).", "Another structure of this formula, one from the Materials Project in space group P2_1/c, lies 3 meV per atom above the crystal, which counts as a tie, and its volume is about 4% larger.", "Occupations of the d shells' natural orbitals, out of 1 for each spin, with U = 2.3 eV on Co: Co, majority 1.00 × 3, 0.99 × 2 and minority 0.99 × 2, 0.11, 0.10, 0.03.", "The electrons with a U may settle in several states, and this is the lowest that a search found in this cell. The orbitals with a U have less symmetry than the starting structure, and the atoms were free to follow."]}, "run_times": {"relaxation_and_ground_state": ["r²SCAN+U single point, 5 runs (20 atoms): from 13 s (45 k-points, light settings) to 35 s (48 k-points, spin-polarised) on 4 vCPUs (AMD EPYC), summing to 1.8 min.", "r²SCAN+U single point, 31 runs (spin-polarised): from 7 s (20 atoms, 48 k-points, light settings) to 50 s (20 atoms, 144 k-points, light settings) on 16 vCPUs, summing to 9.7 min.", "r²SCAN+U search for the lowest filling of the orbitals, 4 runs (spin-polarised, light settings): from 35 s (40 atoms, 6 k-points) to 4.2 min (20 atoms, 12 k-points) on 4 vCPUs (AMD EPYC), summing to 9.8 min.", "r²SCAN+U relaxation, 10 runs (spin-polarised): from 11 s (20 atoms, 30 k-points, 5 steps) to 67 s (40 atoms, 96 k-points, 2 steps) on 16 vCPUs (AMD EPYC), summing to 6.1 min.", "r²SCAN+U single point with band energies, 2 runs (40 atoms, 96 k-points, spin-polarised): 68 s (bands at 15 k-points) and 88 s (bands at 68 k-points) on 16 vCPUs (AMD EPYC).", "Together these used 5.7 vCPU-hours."]}}